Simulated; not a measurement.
{"formula": "Cu2NiO3", "space_group": "Pmmn", "property": "Bader charges", "method": {"name": "r²SCAN+U (U = 2.4 eV on Ni), with Bader's analysis of the density", "program": "our DFT code", "known_error": "In our tests on over 100 crystals, our DFT code's and VASP's mean charges of an element differed by 0.01 e in the median, and by about 0.3 e at most, in perchlorates, where our DFT code's match a calculation with all the electrons."}, "notes": ["A Bader charge is not an oxidation state: in a salt it's usually smaller, and in an alloy it also counts how the atoms share the space.", "Our own script averages the atoms' charges, and gives any maximum of the density on a bond between two like atoms of a non-metal or metalloid to those atoms.", "The remaining notes are on the crystal's structure and ground state.", "r²SCAN binds monovalent Cu in oxides too weakly against divalent Cu and the metal, by about 0.1 eV for each Cu atom in our test against measurement. So it makes Cu₂O unstable against CuO and Cu, though the real one is stable.", "r²SCAN+U can choose the wrong magnetic order, or give one to a crystal that really has none."], "caution": "The crystal's structure or ground state is in some doubt; see the notes after the results.", "values": {"mean_charges_e": {"Cu": 1.13, "Ni": 1.31, "O": -1.19}, "mean_basin_volumes_Å3": {"Cu": 9.5, "Ni": 8.6, "O": 10.5}}, "structure": {"origin_choice": 2, "cell": {"a": 3.996, "b": 9.348, "c": 3.156}, "sites": [["Cu", "4e", 0.25, 0.5868, 0.1704], ["Ni", "2a", 0.25, 0.25, 0.3691], ["O", "2b", 0.25, 0.75, 0.5341], ["O", "4e", 0.25, 0.0968, 0.8833]], "relaxed_in": "r²SCAN+U (U = 2.4 eV on Ni)", "starting_structure": "a calculated one from the Open Quantum Materials Database"}, "ground_state": {"method": "r²SCAN+U", "program": "our DFT code", "energy_above_hull_meV_per_atom": 47, "magnetic_order": "antiferromagnetic"}, "notes_on_the_results": {"notes": ["The remaining notes are on the crystal's structure and ground state.", "The crystal has moments on Cu, which has no U, and in our tests on such compounds the gap in r²SCAN+U was typically a third of HSE06's."]}, "run_times": {"this_property": ["Our DFT code, r²SCAN+U single point with Bader charges (24 atoms, 160 k-points, spin-polarised): 45 s on 16 vCPUs (AMD EPYC)."]}}